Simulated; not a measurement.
{"formula": "In2UBr6", "space_group": "P2_1/c", "property": "magnetic ordering temperature, exchange couplings and magnons", "method": {"name": "r²SCAN+U (U = 1 eV on uranium) fit to collinear orders' energies, with a classical Monte Carlo", "program": "The DFT code and UppASD 6.0.2", "known_error": "Our tests had too few crystals with such spins to give its error."}, "notes": ["These values belong to the calculated collinear order, which may well not be the real one, and another order would have others.", "The couplings are from the energies of collinear orders, with the relaxed crystal held. 13 runs were made, in cells of up to 36 atoms. The k-meshes have 8 to 18 points.", "The Curie–Weiss temperature is much rougher than an ordering temperature, and can have the wrong sign where couplings compete.", "With the same couplings, quantum spins S would have mean-field and Curie–Weiss temperatures (S + 1)/S times as large as these classical ones.", "With a U the couplings and magnons may still be too strong. Classical spins order too low, which can hide that in the temperature.", "The remaining notes are on the crystal's structure and ground state.", "The ground state's moments on uranium are the spins alone, without the orbital moments that spin–orbit coupling brings. The real moments on uranium, and their order, may be quite different, or they may vanish.", "In our tests on UO₂, CeO₂ and CeF₃, the gap in r²SCAN+U was about 1 to 3 eV too narrow (against the measured gaps in Chen and Kaltsoyannis, J. Phys. Chem. C 126, 11426, 2022; Lukens et al., Chemical Science, 2023; and Itoh et al., Journal of Luminescence, 2009).", "With spin–orbit coupling a gap in r²SCAN+U is usually too narrow, so it needn't be nearer the real one than the gap without.", "r²SCAN+U can choose the wrong magnetic order, or give one to a crystal that really has none."], "caution": "Some of these results are doubtful; see the notes after them.", "structure": {"cell": {"a": 7.555, "b": 8.494, "c": 12.632, "beta": 124.08}, "sites": [["In", "4e", 0.2881, 0.0991, 0.7662], ["U", "2a", 0, 0, 0], ["Br", "4e", 0.1415, 0.0309, 0.2558], ["Br", "4e", 0.2302, 0.7222, 0.057], ["Br", "4e", 0.357, 0.1672, 0.0427]], "relaxed_in": "r²SCAN+U (U = 1 eV on uranium)", "starting_structure": "a calculated one from the Open Quantum Materials Database"}, "values": {"curie_temperature_K": null}, "ground_state": {"method": "r²SCAN+U", "program": "dft", "energy_above_hull_meV_per_atom": 40, "magnetic_order": "ferromagnetic", "kind_of_order_is_decided_in_this_method": false}, "notes_on_the_results": {"notes": ["Because of the f moments of U, none of the figures below is given as a value.", "They are fitted to E = −Σ J e·e over pairs of unit vectors, so a positive J favours parallel spins. There are 4 couplings, out to 8.5 Å, which take in those of longer bonds. The fit misses the energies by 0.00 meV per spin, where those energies span 0.11 meV per spin. The spins are U 2.0 μB, by the orders' net moments. Spin–orbit coupling is left out, and the functional describes the f moments of U badly, so what follows may be far from the truth. One of the orders lies 0.11 meV per spin below the calculated order.", "The chief couplings in meV, each with the first atom's number of such neighbours: U–U −0.02 (2 at 7.55 Å), −0.02 (4 at 7.61 Å), 0.00 (4 at 7.84 Å), +0.02 (2 at 8.49 Å).", "All of one atom's couplings add up to: U −0.06 meV.", "Cooled in UppASD, the model ends in another collinear order, 0.11 meV per spin below this order. In that state the U–U pairs at 7.55 Å that are parallel in this order have a mean cosine of −1.00, and the U–U pairs at 7.61 Å that are parallel in this order have a mean cosine of −1.00.", "In a classical Monte Carlo (UppASD) the cooled state orders at 0.46 K, against 0.60 K in mean field. That state isn't the collinear order that was calculated. The Curie–Weiss temperature is −0.22 K for these classical spins.", "The remaining notes are on the crystal's structure and ground state.", "The magnetic order is undecided, since the lowest states are too close to rank with confidence. The spins lie 7.6 Å or more apart and hardly couple, so they would be paramagnetic at all but the lowest temperatures."]}, "run_times": {"this_property": ["r²SCAN+U single point, 12 runs (spin-polarised): from 53 s (36 atoms, 9 k-points) to 2.4 min (36 atoms, 8 k-points) on 16 vCPUs (Intel Xeon), summing to 18 min.", "r²SCAN+U single point (18 atoms, 18 k-points, spin-polarised): 2.2 min on 4 vCPUs (Intel Xeon).", "UppASD, classical Heisenberg Monte Carlo temperature scan with the model's ground state (2 spins and 12 couplings per cell, supercells of some thousands of spins): 31 s on 16 vCPUs (AMD EPYC).", "Together these used 5.1 vCPU-hours."]}}